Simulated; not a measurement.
{"formula": "LuCo(CO3)2", "space_group": "R-3", "property": "band gap", "method": {"name": "HSE06, without phonons or spin–orbit coupling", "program": "dft", "known_error": "In our tests on 44 magnetic insulators of 3d metals, HSE06 missed the measured gap, mostly an edge of absorption, by 0.7 eV on average, and was usually too wide."}, "notes": ["Whether the gap is direct is judged in the zone of the magnetic cell, which is twice as large as the crystal's primitive cell and folds its bands.", "The remaining notes are on the crystal's structure and ground state.", "r²SCAN+U can choose the wrong magnetic order, or give one to a crystal that really has none."], "structure": {"cell": {"a": 4.889, "c": 15.533}, "sites": [["Lu", "3a", 0, 0, 0], ["Co", "3b", 0, 0, 0.5], ["C", "6c", 0, 0, 0.2502], ["O", "18f", 0.0032, 0.2646, 0.7495]], "relaxed_in": "r²SCAN+U (U = 2.3 eV on Co)", "starting_structure": "a calculated one from the Alexandria database"}, "values": {"band_gap_eV": 2.15, "gap_type": "indirect", "least_direct_gap_eV": 2.18, "sizes_of_the_largest_moments_within_atomic_spheres_μB": {"Co": 1.88}}, "ground_state": {"method": "r²SCAN+U", "program": "dft", "energy_above_hull_meV_per_atom": 142, "band_gap_eV": 1.54, "magnetic_order": "antiferromagnetic"}, "run_times": {"this_property": ["HSE06 single point with band energies (20 atoms, 40 k-points, bands at 6 k-points, spin-polarised): 2.4 min on 16 vCPUs (Intel Xeon)."]}}